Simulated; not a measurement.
{"formula": "Ag2RuO4", "space_group": "Pnma", "property": "effective masses", "method": {"name": "r²SCAN without spin–orbit coupling or phonons, as the bare bands' conductivity masses, averaged over each edge's carriers at 300 K", "program": "The DFT code and BoltzTraP2 26.3.1", "known_error": "We have no test on magnets or on bands as narrow as its holes', whose masses depend strongly on the functional, and whose real carriers often hop as small polarons."}, "notes": ["A carrier's mass is the harmonic mean over directions.", "The distance to the next band is the least at one k-point, among the states within 0.1 eV of the edge.", "The moments are held in their order, which a real crystal may have lost at 300 K. Another order, even of nearly the same energy, can halve or double a heavy mass.", "Coordinates of k are in the reciprocal axes of the conventional cell.", "The remaining notes are on the crystal's structure and ground state.", "r²SCAN can choose the wrong magnetic order, or give one to a crystal that really has none."], "caution": "Some of these results are doubtful; see the notes after them.", "values": {"electron_mass_mₑ": 2.9, "electron_masses_by_direction_mₑ": {"along a": 1.3, "along b": 6.7, "along c": 10}, "electron_density_of_states_mass_mₑ": 4.4, "effective_density_of_conduction_states_at_300_K_per_cm3": 2.3e+20, "conduction_bottom_at": "Γ", "distance_to_the_next_conduction_band_of_its_spin_eV": 0.07, "hole_mass_mₑ": 4.8, "hole_masses_by_direction_mₑ": {"along a": 2.1, "along c": 9.1, "along b": 34}, "hole_density_of_states_mass_mₑ": 7.4, "effective_density_of_valence_states_at_300_K_per_cm3": 5.1e+20, "valence_top_at": "near k = (0, 0, 0.29)", "distance_to_the_next_valence_band_of_its_spin_eV": 0.05}, "structure": {"cell": {"a": 7.074, "b": 9.338, "c": 5.492}, "sites": [["Ag", "8d", 0.0372, 0.0764, 0.2237], ["Ru", "4c", 0.2543, 0.25, 0.7527], ["O", "4c", 0.0032, 0.25, 0.9185], ["O", "4c", 0.3531, 0.25, 0.0475], ["O", "8d", 0.2049, 0.0804, 0.6141]], "relaxed_in": "r²SCAN", "starting_structure": "a calculated one from the Open Quantum Materials Database"}, "ground_state": {"method": "r²SCAN", "program": "dft", "energy_above_hull_meV_per_atom": 0, "magnetic_order": "antiferromagnetic"}, "notes_on_the_results": {"notes": ["The gap of these bands, 0.61 eV, is well under HSE06's, 1.75, so their edges may be other states than the real ones, or have other shapes.", "The remaining notes are on the crystal's structure and ground state.", "Without a U, the gap in r²SCAN of a compound with moments on an open d shell can be several times too narrow.", "The ground state leaves out spin–orbit coupling, which is strong on Ru, and can change or remove the moments, and with them the order and any gap."]}, "run_times": {"this_property": ["r²SCAN single point with band energies, 8 runs (28 atoms, 120 k-points, spin-polarised): from 44 s (bands at 39 k-points) to 8.3 min (bands at 160 k-points) on 16 vCPUs, summing to 28 min.", "BoltzTraP2, band interpolation and Boltzmann transport (28 atoms, 16 bands, 477 irreducible k-points): 5 s on 4 vCPUs (AMD EPYC).", "Together these used 7.6 vCPU-hours."]}}